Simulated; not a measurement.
{"formula": "SrCN2", "space_group": "R-3m", "property": "lattice thermal conductivity", "of": {"temperature_K": 600}, "method": {"name": "the phonons' Boltzmann equation with three-phonon, four-phonon and isotope scattering, and wave-like tunnelling between branches, on forces from r²SCAN", "program": "The DFT code, phono3py 4.13 and FourPhonon 1.3, with our own scripts for the force constants", "known_error": "In our tests near 300 K, some in PBEsol, crystals that were too anharmonic for this method or had imaginary modes came out at 0.3 to 4 times the measured value."}, "notes": ["Wavevectors q are in the reciprocal axes of the conventional cell.", "The remaining notes are on the crystal's structure and ground state.", "The gap in r²SCAN is typically 20 to 30% too narrow, by our tests."], "caution": "Some of these results are doubtful; see the notes after them.", "structure": {"cell": {"a": 3.973, "c": 15.095}, "sites": [["Sr", "3a", 0, 0, 0], ["C", "3b", 0, 0, 0.5], ["N", "6c", 0, 0, 0.4185]], "relaxed_in": "r²SCAN", "starting_structure": "a measured one from the Crystallography Open Database"}, "values": {"conductivity_W_per_m_K": null}, "ground_state": {"method": "r²SCAN", "program": "dft", "energy_above_hull_meV_per_atom": 0, "magnetic_order": "none"}, "notes_on_the_results": {"notes": ["The conductivity isn't settled, since the calculation gives its phonons a mean width of 11.4% of their frequencies, which is too wide for the method, whose limit is 8%. That width may be the method's error, since the crystal has stiff bonds, with phonons up to 2183 cm⁻¹, and where such bonds swing, as in a molecular ion, this method can overstate four-phonon scattering. Without four-phonon scattering, whose calculated rates are unsure once they are so high, the mean width would be 1.3%. The fitted force constants give no imaginary phonon.", "The solution itself came to 2.46 W/(m K), as a mean over directions. That and the figures below may be far off, and count as no values. In our tests, crystals that were too anharmonic mostly came out at 0.4 to 0.9 times their measured conductivities, but CuI at 4 times. The force constants were fitted to the forces in 108 randomly displaced supercells, with Born charges found by perturbation theory with r²SCAN.", "By direction, the solution came to 2.25 W/(m K) in the plane of a and b, and 2.89 along c.", "The heat capacity is 2.03 MJ/(m³ K). In displacements as large as classical thermal motion's, the cubic forces are 23% of the harmonic ones. The strongest bonds set that figure, which says little of a loosely held atom. Over all the modes, most of which carry little heat, the phonons' widths are on average 11.4% of their frequencies, and would be 1.3% without four-phonon scattering. Four-phonon collisions make 56% of the scattering of those that carry the heat.", "Half of the heat is carried by phonons below 77 cm⁻¹, and nine tenths below 153, in a spectrum that reaches 2183 and whose widest gap runs from 1308 to 2020. Half is carried by free paths of over 5.7 nm, in modes that hold 3.6% of the heat capacity. Half is carried by phonons that are faster than 3.0 km/s, and half by those that live longer than 1.8 ps. These medians follow whichever modes still carry the heat, so more scattering can raise them.", "By frequency, in steps of 20 cm⁻¹ from zero, the shares of the heat are 3, 19, 13, 19, 15, 11, 7, 6 and 3%, with 5% above 180. By branch, counted from the lowest at each wavevector, the first 6 carry 22, 35, 40, 1, 1 and 0%, and the other 6 together 2%.", "These are the 8 modes with the largest shares of the heat on this mesh of 3,375 wavevectors, each with its number of equivalent wavevectors, its frequency, speed and lifetime, and their joint share: branch 3 at q = (1/15, 0, 0), ×6, 34 cm⁻¹, 5.3 km/s, 19 ps, 5.5%; branch 3 at q = (1/15, 0, 1/5), ×6, 38 cm⁻¹, 4.9 km/s, 13 ps, 2.7%; branch 3 at q = (0, 0, 1/5), ×2, 30 cm⁻¹, 6.8 km/s, 25 ps, 2.6%; branch 3 at q = (0, 1/15, 1/5), ×6, 40 cm⁻¹, 5.2 km/s, 8.4 ps, 1.9%; branch 1 at q = (1/15, 1/15, 1/5), ×12, 28 cm⁻¹, 4.0 km/s, 5.3 ps, 1.1%; branch 3 at q = (1/15, 1/15, 1/5), ×12, 61 cm⁻¹, 4.9 km/s, 3.4 ps, 1.1%; branch 3 at q = (1/15, 1/15, 0), ×6, 58 cm⁻¹, 5.0 km/s, 5.5 ps, 1.0%; branch 2 at q = (1/15, 0, 0), ×6, 18 cm⁻¹, 2.8 km/s, 11 ps, 0.9%. The modes nearest Γ also stand for the longer waves that the mesh misses, so their shares, and those of the lowest frequencies, depend on the mesh. The four-phonon rates are sampled at random, so the lifetime and share of a mode that is scattered mostly that way can be far off.", "It would be the same with one isotope of each element, and 2% lower by relaxation times, which treat every collision as resisting the flow. Tunnelling between modes gives 15% of it, or 0.36 W/(m K), which is left out of the shares of the heat above. Our own correction for the longest sound waves, which phono3py's mesh samples poorly, gives 6% of the conductivity. In grains of 100 nm, whose walls scatter every phonon, it is 2.19 W/(m K), or 89% as much. Of the heat in those grains, tunnelling aside, half is carried below 83 cm⁻¹ and nine tenths below 157, and the lowest three branches carry 95%. With the bulk crystal's tunnelling, the conductivity within such a grain is 1.99 W/(m K) along a, 1.99 along b and 2.59 along c. Tunnelling isn't calculated again for the mean values with one isotope of each element and in grains, but is held at 0.36 W/(m K). No value is given without four-phonon scattering, since it came out over three times as high or unphysical, as can happen where a mode has almost no three-phonon decay on the mesh.", "By the fitted force constants, the lowest optical mode at Γ is 206 cm⁻¹, moving the atoms mostly perpendicular to c, with 46% of its kinetic energy on N, 31% on Sr and 23% on C; and the lowest mode of the waves that double the cell, at q = (0, 0, 3/2), is 29 cm⁻¹, moving the atoms mostly perpendicular to c, with 75% of its kinetic energy on Sr and 25% on N. Under 40 cm⁻¹ the fit can be off by tens of cm⁻¹, and can hide a weak instability.", "At 600 K its phonons are strongly damped. Heat then also shifts their frequencies, which is left out, and can change the value by a third or more. The widths and the four-phonon share may be too high, and the conductivity too low, since the crystal has stiff bonds, with phonons up to 2183 cm⁻¹, and where such bonds swing, as in a molecular ion, this method can overstate four-phonon scattering.", "A separate calculation of its harmonic spectrum, by frozen waves, found no imaginary mode at its own wavevectors."]}, "run_times": {"this_property": ["Drawing of randomly displaced supercells: 1 s on 4 vCPUs (Intel Xeon).", "r²SCAN single point, 108 runs: from 5 s (16 atoms, 9 k-points) to 19 s (28 atoms, 6 k-points) on 4 vCPUs (AMD EPYC), summing to 19 min.", "r²SCAN single point, 4 runs (32 atoms, 18 k-points): 7 to 16 s each on 16 vCPUs (AMD EPYC), summing to 41 s.", "r²SCAN DFPT permittivity and Born charges with their ground state (4 atoms, 196 k-points, further k-points of its own for the field's response): 9 s on 4 vCPUs (AMD EPYC).", "phono3py and FourPhonon, phonon Boltzmann transport with three-phonon scattering and randomly sampled four-phonon processes, after a fit of force constants to given forces (4 atoms, 3,375 three-phonon q-points): 3.1 min on 16 vCPUs (Intel Xeon).", "Together these used 2.3 vCPU-hours."]}}